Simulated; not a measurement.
{"formula": "Cs2Pt3Se4", "space_group": "Fmmm", "property": "refractive index and optical absorption", "method": {"name": "r²SCAN+rVV10 by independent particles, moved to HSE06's gap, without excitons, local fields, phonons or spin–orbit coupling", "program": "dft", "known_error": "In our tests on 54 crystals with direct gaps over 1.2 eV, it missed the refractive index measured below the gap by 3% on average, while Abbe numbers were about a quarter too high, and absorption near the edge was often only half the measured."}, "notes": ["If p, d or f levels of Pt form a band edge, spin–orbit coupling mixes them, which can brighten a weak or forbidden transition, though not one that parity forbids, and can shrink the spread between polarisations.", "The onsets share the error of HSE06's gap. In our tests on nine compounds of Pd, Pt or Ir without moments, none an oxide, fluoride or chloride, HSE06 missed the measured gap by 0.3 eV on average, either way.", "Coordinates of k are in the reciprocal axes of the conventional cell.", "The remaining notes are on the crystal's structure and ground state.", "The gap in r²SCAN+rVV10 is typically 20 to 30% too narrow, by our tests."], "structure": {"cell": {"a": 6.613, "b": 11.379, "c": 13.627}, "sites": [["Cs", "8i", 0, 0, 0.3525], ["Pt", "4a", 0, 0, 0], ["Pt", "8e", 0.25, 0.25, 0], ["Se", "16m", 0, 0.1674, 0.1157]], "relaxed_in": "r²SCAN+rVV10", "starting_structure": "a calculated one from the Materials Project"}, "values": {"refractive_index_at_long_wavelengths": 2.62, "electronic_permittivity": 6.86, "refractive_index_at_589_nm": 2.93, "refractive_index_at_589_nm_by_polarisation": {"along a": 2.89, "along b": 2.93, "along c": 2.97}, "birefringence_at_long_wavelengths": 0.092, "birefringence_at_589_nm": 0.075, "abbe_number": null, "onset_of_direct_absorption_at_1_per_μm_eV": 2.31, "onset_above_band_gap_eV": 0.15, "onset_of_direct_absorption_at_10_per_μm_eV": 2.74, "direct_absorption_at_589_nm_per_μm": 0, "efficiency_of_an_ideal_solar_cell_0.5_μm_thick_by_direct_absorption_percent": 14.5}, "ground_state": {"method": "r²SCAN+rVV10", "program": "dft", "energy_above_hull_meV_per_atom": 0, "magnetic_order": "none"}, "notes_on_the_results": {"notes": ["Every transition is moved up by 0.77 eV, which makes the least direct gap 2.31 eV, as in HSE06. The band gap in HSE06 is 2.16 eV, and without phonons nothing is absorbed between the two.", "The transition across r²SCAN+rVV10's least direct gap, at the zone-boundary point k = (0, 1, 1), is weak: its Kane energy 2|p|²/m is 0.84 eV, as a mean over polarisations (0.00 along a, 0.00 along b and 2.5 along c). The first transition at that point whose mean Kane energy is 1 eV or more lies 0.91 eV higher.", "Some polarisation reaches 1 per μm at 2.31 eV, and at 2.82 eV all of them do, a spread of 0.51 eV. By axis, it is first reached at 2.82 eV along a, 2.52 eV along b and 2.31 eV along c.", "Up to 9 eV, the mean ε₂, smoothed, has peaks of 11 at 3.6 eV, 6.9 at 5.3 eV, 6.3 at 6.2 eV and 5.2 at 7.7 eV.", "The mean index rises by 0.3697 from 656 to 486 nm, for an Abbe number of 5.2, which doesn't count, since the crystal absorbs at or near those wavelengths.", "Sunlight (AM1.5G) offers 11.4 mA/cm² above the band gap of 2.16 eV, of which a film 500 nm thick on a mirror, with no reflection at its front, absorbs 8.5 by direct transitions. With only the radiative loss of a perfect absorber with that gap, a film's efficiency would be 14.5%."]}, "run_times": {"this_property": ["HSE06 single point with band energies (9 atoms, 63 k-points, bands at 9 k-points): 34 s on 16 vCPUs (AMD EPYC).", "r²SCAN+rVV10 single point with independent-particle optics, 2 runs (9 atoms, 60 k-points): 23 s (1 k-point for the optics, 33 empty bands) and 5.0 min (61 empty bands) on 4 vCPUs (AMD EPYC).", "Together these used 31 vCPU-minutes."]}}